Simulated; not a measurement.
{"formula": "MgMnGe2O6", "space_group": "C2/c", "property": "magnetic ground state among collinear orders", "method": {"name": "r²SCAN+U (U = 1.7 eV on Mn)", "program": "dft", "known_error": "On oxides and halides with a U in our tests, it told rightly whether a magnet has a net moment or is an antiferromagnet in 158 of 184, missed measured ordered moments by 0.3 μB on average, and gave an order to 10 of 11 that really have none. Its competing phases and elements may have used any of our builds. Put on one zero, their energies agreed within 0.13 meV per atom in nine of ten, but about one magnetic run in fifty ended in another state."}, "notes": ["The moments are spins alone, and a site's is that within a sphere whose radius is about 0.4 of its atom's shortest bond.", "In our tests on oxides of divalent Mn or Ni, the gap in r²SCAN with a U was mostly too narrow, by up to 1.8 eV."], "caution": "Some of these results are doubtful; see the notes after them.", "values": {"magnetic_order": "antiferromagnetic", "kind_of_order_is_decided_in_this_method": true, "net_moment_μB_per_formula_unit": 0.0, "site_moments_μB": {"Mn": [4.21, -4.21]}, "list_of_orders": [{"order": "the ground state's order (spins opposed in half of the Mn–Mn pairs at 4.84 Å, none at 5.06 Å and half at 6.67 Å)", "energy_meV_per_magnetic_atom": -1.6}, {"order": "spins opposed in none of the Mn–Mn pairs at 4.84 Å, all at 5.06 Å and all at 6.67 Å", "energy_meV_per_magnetic_atom": -1.4}, {"order": "spins opposed in all of the Mn–Mn pairs at 4.84 Å, all at 5.06 Å and none at 6.67 Å", "energy_meV_per_magnetic_atom": -1.3}, {"order": "spins opposed in all of the Mn–Mn pairs at 4.84 Å, half at 5.06 Å and half at 6.67 Å", "energy_meV_per_magnetic_atom": -1.0}, {"order": "parallel spins", "energy_meV_per_magnetic_atom": 0}]}, "structure": {"cell": {"a": 9.798, "b": 9.049, "c": 5.253, "beta": 102.38}, "sites": [["Mg", "4e", 0, 0.0927, 0.25], ["Mn", "4e", 0, 0.7244, 0.25], ["Ge", "8f", 0.2037, 0.4061, 0.2868], ["O", "8f", 0.1146, 0.0865, 0.6299], ["O", "8f", 0.1216, 0.2536, 0.1312], ["O", "8f", 0.1415, 0.4382, 0.5805]], "relaxed_in": "r²SCAN+U (U = 1.7 eV on Mn)", "starting_structure": "a guess, made by putting other elements into another crystal's structure, and relaxing or resizing it with learned potentials"}, "ground_state": {"method": "r²SCAN+U", "program": "dft", "energy_above_hull_meV_per_atom": 0}, "notes_on_the_results": {"notes": ["By their coarse meshes of k-points, the list's energies can be several meV off.", "Spins are opposed in half of the Mn–Mn pairs at 4.84 Å and in none at 5.06 Å. The spins form alternating (1 1 −1) layers, 4.4 Å apart.", "This is the lowest state found from ten collinear starts. The list's distances and energies, per Mn, are from rougher runs with fewer k-points, on the structure relaxed from parallel spins. With the full k-points, and relaxed only where that promised a gain, this state lies 1.6 meV per Mn below parallel spins. Relaxing this order promised next to no gain, so its structure is the one to which the parallel start relaxed. The list leaves out further states, from −0.9 up."]}}